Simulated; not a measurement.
{"formula": "ScSbS3", "space_group": "P2_1/m", "property": "lattice thermal conductivity", "of": {"temperature_K": 300}, "method": {"name": "the phonons' Boltzmann equation with three-phonon, four-phonon and isotope scattering, and wave-like tunnelling between branches, on forces from r²SCAN+rVV10", "program": "The DFT code, phono3py 4.13 and FourPhonon 1.3, with our own scripts for the force constants", "known_error": "In our test of r²SCAN+rVV10 near 300 K on 14 crystals of layers or chains, and none of molecules, it was typically a factor of 1.4 from the measured value, and mostly too high."}, "notes": ["The crystal is taken as perfectly ordered, and any mixing of its elements on one kind of site, as in a solid solution, would usually lower the conductivity, and greatly if their masses differ widely.", "The conductivity is a mean over directions, for the perfect lattice as it is at 0 K, whether or not that survives to this temperature.", "The force constants were fitted to the forces in 142 randomly displaced supercells, with Born charges found by perturbation theory with r²SCAN.", "Across weak bonds the value is the least sure: in three layered crystals, other random supercells moved it by 11 to 24%, and the ratio of the best direction to the worst by up to 37%.", "The strongest bonds set the cubic forces' share, which says little of a loosely held atom.", "The carriers' medians are weighted by the heat that each mode carries, and that of the free path needn't be the product of the other two. These medians follow whichever modes still carry the heat, so more scattering can raise them.", "The carriers' speed along a direction is only its part that way, and the figures that name no direction are of the mean.", "Branches are counted from the lowest at each wavevector.", "The phonons' mesh has 945 wavevectors, and a listed mode's share of the heat is that of all its equivalent wavevectors together. The modes nearest Γ also stand for the longer waves that the mesh misses, so their shares, and those of the lowest frequencies, depend on the mesh.", "Tunnelling between branches is in the conductivity, and is left out of the shares of the heat and of the medians.", "The grains' walls are taken to scatter every phonon. The values by axis within one grain have the bulk crystal's tunnelling.", "An element's sites are numbered in the order in which the structure lists them.", "Wavevectors q are in the reciprocal axes of the conventional cell.", "The values leave out spin–orbit coupling.", "The remaining notes are on the crystal's structure and ground state.", "Without spin–orbit coupling, a narrow gap in r²SCAN+rVV10 of a compound of Sb, Te, Hg or Tl can be too wide as well as too narrow."], "values": {"conductivity_W_per_m_K": 5.2, "conductivity_by_axis_W_per_m_K": {"a": 5.6, "b": 8.8, "c": 1.3}, "isotopically_pure_conductivity_W_per_m_K": 5.2, "conductivity_in_100_nm_grains_W_per_m_K": 3.1, "conductivity_by_axis_within_one_100_nm_grain_W_per_m_K": {"a": 3.0, "b": 5.7, "c": 0.58}, "frequency_below_which_heat_is_carried_in_100_nm_grains_cm-1": {"50%": 57, "90%": 180}, "percent_of_heat_by_the_lowest_three_branches_in_100_nm_grains": 61, "lattice_thermal_diffusivity_mm2_per_s": 3.2, "isochoric_heat_capacity_MJ_per_m3_K": 1.64, "heat_carriers": {"median_free_path_nm": 64, "median_speed_km_per_s": 2.4, "median_lifetime_ps": 25, "percent_of_heat_capacity_that_carries_half_the_heat": 0.93}, "heat_carriers_along_the_best_direction": {"median_speed_km_per_s": 2.0, "median_lifetime_ps": 16, "percent_of_heat_capacity_that_carries_half_the_heat": 1.1}, "heat_carriers_along_the_worst_direction": {"median_speed_km_per_s": 1.4, "median_lifetime_ps": 87, "percent_of_heat_capacity_that_carries_half_the_heat": 0.06}, "frequency_below_which_heat_is_carried_cm-1": {"50%": 40, "90%": 128}, "percent_of_heat_by_frequency_cm-1": {"0 to 25": 23, "25 to 50": 38, "50 to 75": 14, "75 to 100": 7, "100 to 125": 6, "125 to 150": 2, "150 to 175": 2, "175 to 200": 1, "200 to 225": 1, "over 225": 4}, "percent_of_heat_by_branch": {"1": 26, "2": 28, "3": 22, "4": 2, "5": 3, "6": 4, "7 to 30": 15}, "modes_that_carry_the_most_heat": [{"branch": 2, "at": "q = (0, 1/15, 0)", "equivalent_wavevectors": 2, "frequency_cm-1": 18, "speed_km_per_s": 3.1, "lifetime_ps": 160, "percent_of_heat": 2.5}, {"branch": 2, "at": "q = (1/9, 0, 0)", "equivalent_wavevectors": 2, "frequency_cm-1": 17, "speed_km_per_s": 3.0, "lifetime_ps": 200, "percent_of_heat": 2.4}, {"branch": 3, "at": "q = (0, 1/15, 1/7)", "equivalent_wavevectors": 4, "frequency_cm-1": 32, "speed_km_per_s": 4.5, "lifetime_ps": 46, "percent_of_heat": 2.3}, {"branch": 2, "at": "q = (0, 1/15, 1/7)", "equivalent_wavevectors": 4, "frequency_cm-1": 20, "speed_km_per_s": 2.9, "lifetime_ps": 110, "percent_of_heat": 2.3}, {"branch": 3, "at": "q = (1/9, 1/15, 0)", "equivalent_wavevectors": 4, "frequency_cm-1": 40, "speed_km_per_s": 4.7, "lifetime_ps": 32, "percent_of_heat": 1.7}, {"branch": 3, "at": "q = (0, 1/15, 0)", "equivalent_wavevectors": 2, "frequency_cm-1": 30, "speed_km_per_s": 4.8, "lifetime_ps": 47, "percent_of_heat": 1.7}, {"branch": 2, "at": "q = (1/9, 0, 1/7)", "equivalent_wavevectors": 2, "frequency_cm-1": 19, "speed_km_per_s": 2.7, "lifetime_ps": 180, "percent_of_heat": 1.6}, {"branch": 3, "at": "q = (1/9, 0, 0)", "equivalent_wavevectors": 2, "frequency_cm-1": 27, "speed_km_per_s": 4.8, "lifetime_ps": 46, "percent_of_heat": 1.5}], "heat_capacity_weighted_anharmonic_linewidth_percent_of_frequency": 1.7, "cubic_forces_at_classical_thermal_displacements_percent_of_harmonic": 18, "four_phonon_percent_of_heat_carrying_phonons_scattering": 4, "tunnelling_percent_of_conductivity": 4}, "structure": {"cell": {"a": 6.814, "b": 3.745, "c": 9.112, "beta": 90.61}, "sites": [["Sc", "2e", 0.068, 0.25, 0.1784], ["Sb", "2e", 0.4193, 0.25, 0.8013], ["S", "2e", 0.0942, 0.25, 0.6704], ["S", "2e", 0.4033, 0.25, 0.3361], ["S", "2e", 0.7871, 0.25, 0.9872]], "relaxed_in": "r²SCAN+rVV10", "starting_structure": "a calculated one from the Alexandria database"}, "ground_state": {"method": "r²SCAN+rVV10", "program": "dft", "energy_above_hull_meV_per_atom": 48, "magnetic_order": "none"}, "notes_on_the_results": {"notes": ["The conductivity would be 5% higher without four-phonon scattering, and 3% lower in the relaxation-time approximation.", "Our own correction for the longest sound waves, which phono3py's mesh samples poorly, gives 12% of the conductivity.", "Tunnelling isn't calculated again for the mean values without four-phonon scattering, with one isotope of each element and in grains, but is held at 0.19 W/(m K).", "By the fitted force constants, the lowest optical mode at Γ is 61 cm⁻¹, moving the atoms mostly along b, with 84% of its kinetic energy on Sb and 14% on S (10% on S2); and the lowest mode of the waves that double the cell, at q = (0, 0, 1/2), is 19 cm⁻¹, moving the atoms mostly along b, with 47% of its kinetic energy on Sb, 36% on S (12% on S1 and 12% on S3) and 17% on Sc. Under 40 cm⁻¹ the fit can be off by tens of cm⁻¹, and can hide a weak instability.", "A separate calculation of its harmonic spectrum, by frozen waves, found no imaginary mode at its own wavevectors."]}, "run_times": {"this_property": ["Drawing of randomly displaced supercells: 2 s on 4 vCPUs (AMD EPYC).", "r²SCAN+rVV10 single point, 146 runs: from 7 s (30 atoms, 10 k-points) to 26 s (50 atoms, 24 k-points) on 16 vCPUs (AMD EPYC), summing to 31 min.", "r²SCAN DFPT permittivity and Born charges with their ground state (10 atoms, 108 k-points, further k-points of its own for the field's response): 28 s on 16 vCPUs (AMD EPYC).", "phono3py and FourPhonon, phonon Boltzmann transport with three-phonon scattering and randomly sampled four-phonon processes, after a fit of force constants to given forces (10 atoms, 945 three-phonon q-points): 5.2 min on 16 vCPUs (AMD EPYC).", "Together these used 9.7 vCPU-hours."]}}